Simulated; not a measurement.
{"series": "CH3CNH*, on the clean faces of conductors", "what_changes": "the face", "about": "These values are gathered from the members' own records, and the series may have further members that aren't given here. A pair of members is compared in the methods that have both. The methods disagree on it if two put it in opposite orders, each by more than any stated margin, and it's otherwise too close to tell if one is within that margin. Signs are counted likewise. A percentage is null where the mean size is within the margin. Agreement between methods doesn't show that they're right.", "quantities": [{"quantity": "the energy of 2 CH4(g) + NH3(g) → CH3CNH* + 3.5 H2(g), in eV", "methods_and_checks": ["Plane-wave PAW DFT. rev-vdW-DF2 made the structures and vibrations, from starts that learned potentials proposed, and r²SCAN+rVV10, optB88-vdW and RPBE are single points on those structures. optB88-vdW is close kin to rev-vdW-DF2, so their agreement shows little, and RPBE has no dispersion, so it binds large fragments too weakly. A star marks what is adsorbed. Each fragment is alone in its cell on a clean face, where a film that grows is crowded and rough. Energies are electronic, with no zero-point energy unless they say so. Against 9 binding energies of H, O and small molecules on Ru, Rh and Ir, derived from measurements, the mean absolute error was 0.33 eV (29% of the mean size) in rev-vdW-DF2, 0.49 (43%) in r²SCAN+rVV10, 0.33 (29%) in optB88-vdW and 0.29 (25%) in RPBE. In rev-vdW-DF2, all of them were too strong. RPBE's error is mostly that of NH₃ and two alkanes, which it binds too weakly or not at all. In rev-vdW-DF2, 7 differences between them of over 0.2 eV (0.61 on average) were 25% off, and 100% had the right sign. So rev-vdW-DF2 missed our pass mark (0.2 eV and 25%, with differences under 50% off and 85% right in sign). Trends between faces are barely tested. No measured case had a halogen, a precursor or a large ligand, or was on Mo or a compound."], "members": [{"member": "Pt(111)", "rev-vdW-DF2": 1.29, "r²SCAN+rVV10": 1.36, "optB88-vdW": 1.28, "RPBE": 2.38}, {"member": "Rh(111)", "rev-vdW-DF2": 1.25, "r²SCAN+rVV10": 1.36, "optB88-vdW": 1.28, "RPBE": 2.46}], "agreement": {"margin": 0.05, "all methods but RPBE": {"on_each_member's_sign": {"agree": 2, "disagree": 0}, "on_each_pair's_order": {"agree": 0, "disagree": 0, "too_close_to_tell": 1}}, "all methods": {"on_each_member's_sign": {"agree": 2, "disagree": 0}, "on_each_pair's_order": {"agree": 0, "disagree": 0, "too_close_to_tell": 1}}, "r²SCAN+rVV10 against rev-vdW-DF2": {"on_each_member's_sign": {"agree": 2, "disagree": 0}, "on_each_pair's_order": {"agree": 0, "disagree": 0, "too_close_to_tell": 1}, "mean_difference": 0.09, "mean_absolute_difference_as_percent_of_the_mean_size": 7.1, "mean_absolute_difference_in_changes_between_members_as_percent_of_their_mean_size": null}, "optB88-vdW against rev-vdW-DF2": {"on_each_member's_sign": {"agree": 2, "disagree": 0}, "on_each_pair's_order": {"agree": 0, "disagree": 0, "too_close_to_tell": 1}, "mean_difference": 0.01, "mean_absolute_difference_as_percent_of_the_mean_size": 1.6, "mean_absolute_difference_in_changes_between_members_as_percent_of_their_mean_size": null}, "RPBE against rev-vdW-DF2": {"on_each_member's_sign": {"agree": 2, "disagree": 0}, "on_each_pair's_order": {"agree": 0, "disagree": 0, "too_close_to_tell": 1}, "mean_difference": 1.15, "mean_absolute_difference_as_percent_of_the_mean_size": 90.6, "mean_absolute_difference_in_changes_between_members_as_percent_of_their_mean_size": null}}}]}